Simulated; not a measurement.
{"formula": "Ba3MgSb2O9", "space_group": "P6_3/mmc", "property": "relaxed structure and ground state", "method": {"name": "PBE", "program": "dft", "in_general": "The crystal is relaxed with density functional theory in a plane-wave PAW code, using PBE, a GGA functional, with spin. DFT starts from a learned potential's guess (PET-MAD or PET-OMat) where that lies near the starting structure, and from the starting structure too where the guess goes far. A few collinear magnetic orders are tried wherever a moment survives, and the relaxation keeps the starting symmetry unless such an order lowers it. All this is at 0 K, for perfectly ordered crystals, without zero-point energy, spin–orbit coupling, a Hubbard U or long-range dispersion forces."}, "structure": {"cell": {"a": 5.913, "c": 14.639}, "sites": [["Ba", "2b", 0, 0, 0.25], ["Ba", "4f", "1/3", "2/3", 0.0881], ["Mg", "2a", 0, 0, 0], ["Sb", "4f", "1/3", "2/3", 0.6513], ["O", "6h", 0.5175, 0.035, 0.25], ["O", "12k", 0.1689, 0.3378, 0.5836]], "relaxed_in": "PBE", "starting_structure": "a measured one from the Crystallography Open Database", "before_relaxation": {"space_group": "P6_3/mmc", "cell": {"a": 5.844, "c": 14.409}, "sites": [["Ba", "2b", 0, 0, 0.25], ["Ba", "4f", "1/3", "2/3", 0.0911], ["Mg", "2a", 0, 0, 0], ["Sb", "4f", "1/3", "2/3", 0.6507], ["O", "6h", 0.5192, 0.0384, 0.25], ["O", "12k", 0.1695, 0.339, 0.5839]]}}, "values": {"volume_Å3_per_atom": 14.78, "density_g_per_cm3": 6.17, "formation_energy_eV_per_atom": -2.256, "band_gap_eV": 2.76, "least_direct_gap_eV": 2.76, "magnetic_order": "none"}, "measured": ["Measured at an unlisted temperature: a = 5.844 Å and c = 14.409 Å (Lufaso et al., Chemistry of Materials, 2005; COD 4000604). The relaxed volume is 4.0% larger. In the measured cell, the relaxed fractional coordinates put every atom within 0.05 Å of its measured place."], "notes_on_the_results": {"notes": ["Relaxed Ba₃MgSb₂O₉: space group P6_3/mmc, 30 atoms in the primitive cell, 14.78 Å³ per atom, 6.17 g/cm³", "Neighbours: Ba1 has 12 O (6 at 2.96 and 6 at 2.99 Å) [BaO₁₂ anticuboctahedron]. Ba2 has 12 O (6 at 2.96 and 6 at 3.03 Å) [BaO₁₂ cuboctahedron]. Mg has 6 O at 2.12 Å [MgO₆ octahedron]. Sb has 6 O (3 at 1.95 and 3 at 2.10 Å) [SbO₆ octahedron, angles 78 to 97°]. O1 has 2 Sb at 2.10 Å (87° apart) and 4 Ba (2 at 2.96 and 2 at 3.03 Å). O2 has 1 Sb at 1.95 Å, 1 Mg at 2.12 Å and 4 Ba (2 at 2.96, 1 at 2.99 and 1 at 3.03 Å). The shortest Sb–Sb distance is 2.89 Å, Ba–Sb 3.51 Å and Ba–Mg 3.65 Å.", "Formation energy: −2.256 eV per atom, from bcc Ba (space group Im-3m), hcp Mg (space group P6_3/mmc), rhombohedral Sb (space group R-3m) and O₂ molecules.", "Magnetism: no moments survive from a start with parallel spins.", "Band gap (PBE): 2.76 eV, direct, at Γ."]}, "run_times": {"this_calculation": ["PBE single point, 2 runs (30 atoms): 21 s (32 k-points, spin-polarised) and 45 s (147 k-points) on 4 vCPUs.", "PBE relaxation (30 atoms, 32 k-points, 7 steps): 27 s on 4 vCPUs (Intel Xeon).", "PBE single point with band energies (30 atoms, 32 k-points, bands at 40 k-points): 8 s on 16 vCPUs (AMD EPYC).", "PBE single point with band energies (30 atoms, 32 k-points, bands at 3 k-points): 19 s on 4 vCPUs (Intel Xeon).", "Together these used 9.6 vCPU-minutes."]}}